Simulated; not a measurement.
{"formula": "LiSm2IrO6", "space_group": "P2_1/c", "property": "orbital make-up of the electronic states", "method": {"name": "r²SCAN, with Löwdin's projections of the states", "program": "our DFT code", "known_error": "In our tests on 61 crystals, our DFT code and VASP agreed within 0.05 eV on a centre and 1 point on a share nine times in ten, but another choice of orbitals often changes a share by 10 to 60% of itself, and typically moves a centre by 0.1 eV, or by 0.3 for an early metal's d and 0.7 for a metal's p."}, "notes": ["Our DFT code projects the states on free atoms' orbitals, made orthogonal by Löwdin's method, and our own script averages over energy, so counts and shares are approximate.", "A shell's centre is the mean energy of the middle 80% of its filled states, over all its element's atoms, and its marks are the means around their 10% and 90% points. Its count includes its share of the bonds, so a formally empty shell has one too.", "What a shell has below the lowest energy that is counted, as in the 2s bands of N, O and F, is left out, so its count can be short.", "Energies are from the valence-band top, and states are counted down to −12 eV. A shell may have gaps between its marks, so its centre is a mean and needn't be a level. Weight in a distant band can pull a mark far out, and the centre too.", "The shares of the highest filled and the lowest empty state are means over any states that are degenerate with them. Those within 0.3 eV can differ, since a flatter band nearby can outweigh that state.", "The rest of the states lies in shells that aren't named, such as most elements' outer s, or in no orbital, as between the atoms. Most metals' empty p shells aren't projected on, so their neighbours' counts and shares take in part of that weight.", "The d shell of Sm is wide enough to take in part of the neighbours' states, so its weight in the filled states can be too high.", "These states are calculated without spin–orbit coupling, which would split Ir 5d.", "The remaining notes are on the crystal's structure and ground state.", "Sm is calculated as trivalent, with its 4f electrons held in the core, so their moment and levels are left out. Its PAW file is pslibrary's, regenerated with an added f projector that was set by agreement with VASP.", "Sm's empty 4f level may really lie below the conduction band, and narrow the gap.", "The ground state's values with spin–orbit coupling are our DFT code's without it, plus the changes that VASP finds in r²SCAN, since our DFT code can't add it with our PAW files that hold 4f electrons in the core.", "The magnetic orders were compared without spin–orbit coupling, which is strong on Ir, and can change which is lowest.", "r²SCAN can choose the wrong magnetic order, or give one to a crystal that really has none."], "caution": "The crystal's structure or ground state is in some doubt; see the notes after the results.", "values": {"filled_shells": {"Sm 5d": {"electrons_per_atom": 1.2, "centre_eV": -4.03, "lower_mark_eV": -6.3, "upper_mark_eV": -1.8}, "Ir 5d": {"electrons_per_atom": 6.3, "centre_eV": -4.58, "lower_mark_eV": -6.7, "upper_mark_eV": -0.4}, "O 2p": {"electrons_per_atom": 4.9, "centre_eV": -3.5, "lower_mark_eV": -6.2, "upper_mark_eV": -1.6}}, "shares_within_0.3_eV_of_the_valence_band_top_percent": {"Ir 5d": 51, "O 2p": 43, "Sm 5d": 4, "the rest": 2}, "shares_within_0.3_eV_of_the_conduction_band_bottom_percent": {"Ir 5d": 54, "O 2p": 40, "Sm 5d": 4, "the rest": 2}, "shares_of_the_highest_filled_state_percent": {"Ir 5d": 50, "O 2p": 43, "Sm 5d": 4, "the rest": 2}, "shares_of_the_lowest_empty_state_percent": {"Ir 5d": 55, "O 2p": 36, "Sm 5d": 7, "the rest": 3}}, "structure": {"cell": {"a": 5.336, "b": 5.72, "c": 9.215, "beta": 123.4}, "sites": [["Li", "2a", 0, 0, 0], ["Sm", "4e", 0.2269, 0.0755, 0.7453], ["Ir", "2d", 0.5, 0, 0.5], ["O", "4e", 0.1437, 0.1869, 0.4481], ["O", "4e", 0.2755, 0.7132, 0.4477], ["O", "4e", 0.3517, 0.032, 0.2503]], "relaxed_in": "r²SCAN", "starting_structure": "a measured one from the Crystallography Open Database"}, "ground_state": {"method": "r²SCAN", "program": "our DFT code", "energy_above_hull_meV_per_atom": 0, "magnetic_order_without_4f_moments": "antiferromagnetic"}, "notes_on_the_results": {"notes": ["The remaining notes are on the crystal's structure and ground state.", "The ground state's band edges weren't searched for again with spin–orbit coupling, so its gap with that may be too wide.", "Without a U, the gap in r²SCAN of a compound with moments on an open d shell can be several times too narrow.", "By the formula's charges, its Ir has four 5d electrons, and in an octahedron spin–orbit coupling usually leaves such an ion with no moment (J = 0). So the real crystal may well have no moments on Ir, and no order of them. In our tests K₂OsBr₆ and Ba₂YIrO₆ kept their moments even with the coupling, though both are really non-magnetic (Warzanowski et al., doi:10.1103/PhysRevB.108.125120, 2023; and Hammerath et al., arXiv:1707.06027, 2017)."]}, "run_times": {"this_property": ["Our DFT code, r²SCAN single point with density of states (40 atoms, 72 k-points, 440-point k-mesh for the density of states, spin-polarised): 6.8 min on 16 vCPUs (AMD EPYC)."]}}